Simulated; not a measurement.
{"formula": "CoMnCrO4", "space_group": "P4_122", "property": "Bader charges", "method": {"name": "r²SCAN+U (U = 2.3 eV on Co, 1.7 eV on Mn and 1 eV on Cr), with Bader's analysis of the density", "program": "our DFT code", "known_error": "In our tests on over 100 crystals, our DFT code's and VASP's mean charges of an element differed by 0.01 e in the median, and by about 0.3 e at most, in perchlorates, where our DFT code's match a calculation with all the electrons."}, "notes": ["A Bader charge is not an oxidation state: in a salt it's usually smaller, and in an alloy it also counts how the atoms share the space.", "Our own script averages the atoms' charges, and gives any maximum of the density on a bond between two like atoms of a non-metal or metalloid to those atoms.", "The remaining notes are on the crystal's structure and ground state.", "In our tests on oxides, the gap in r²SCAN with a U missed measured ones by 0.5 eV on average, and was about as often too wide as too narrow.", "r²SCAN+U can choose the wrong magnetic order, or give one to a crystal that really has none."], "structure": {"cell": {"a": 5.831, "c": 8.71}, "sites": [["Co", "4c", 0.2479, 0.2479, 0.375], ["Mn", "4a", 0, 0.252, 0], ["Cr", "4b", 0.5, 0.2507, 0], ["O", "8d", 0.0291, 0.247, 0.7519], ["O", "8d", 0.2476, 0.4813, 0.9826]], "relaxed_in": "r²SCAN+U (U = 2.3 eV on Co, 1.7 eV on Mn and 1 eV on Cr)", "starting_structure": "a calculated one from the Open Quantum Materials Database"}, "values": {"mean_charges_e": {"Co": 1.37, "Mn": 1.82, "Cr": 1.85, "O": -1.26}, "mean_basin_volumes_Å3": {"Co": 11.2, "Mn": 7.7, "Cr": 7.6, "O": 11.9}}, "ground_state": {"method": "r²SCAN+U", "program": "our DFT code", "energy_above_hull_meV_per_atom": 18, "magnetic_order": "ferrimagnetic"}, "run_times": {"this_property": ["Our DFT code, r²SCAN+U single point with Bader charges (28 atoms, 150 k-points, spin-polarised): 71 s on 16 vCPUs (AMD EPYC)."]}}